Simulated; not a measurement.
{"formula": "TbMnO4", "space_group": "I4_1/amd", "property": "refractive index and optical absorption", "method": {"name": "r²SCAN+U by independent particles, moved to HSE06's gap, without excitons, local fields, phonons or spin–orbit coupling", "program": "our DFT code", "known_error": "We have no test on magnets or with 4f electrons held in the core, and in our tests on 54 other crystals with direct gaps over 1.2 eV, it missed the refractive index measured below the gap by 3% on average."}, "notes": ["In a magnet one shift for all transitions is crude, and those within an ion's own shell, which colour many such crystals, are missing. The 4f electrons of Tb are held in the core, so every transition from or to them is missing, and the real crystal can absorb light below these onsets.", "The onsets share the error of HSE06's gap. In our tests on 44 magnetic insulators of 3d metals, HSE06 missed the measured gap, mostly an edge of absorption, by 0.7 eV on average, and was usually too wide.", "Coordinates of k are in the reciprocal axes of the conventional cell.", "The remaining notes are on the crystal's structure and ground state.", "Tb is calculated as trivalent, with its 4f electrons held in the core, so their moment and levels are left out. Its PAW file is pslibrary's, regenerated with an added f projector that was set by agreement with VASP.", "Tb's filled 4f level can really lie above the anions' bands, and narrow the gap greatly.", "In our tests on oxides, the gap in r²SCAN with a U missed measured ones by 0.5 eV on average, and was about as often too wide as too narrow.", "r²SCAN+U can choose the wrong magnetic order, or give one to a crystal that really has none."], "caution": "The crystal's structure or ground state is in some doubt; see the notes after the results.", "values": {"refractive_index_at_long_wavelengths": 2.09, "electronic_permittivity": 4.39, "refractive_index_at_589_nm": 2.17, "refractive_index_at_589_nm_by_polarisation": {"across c": 2.09, "along c": 2.33}, "birefringence_at_long_wavelengths": 0.203, "birefringence_at_589_nm": 0.232, "abbe_number": 17, "onset_of_direct_absorption_at_1_per_μm_eV": 3.34, "onset_above_band_gap_eV": 0.21, "onset_of_direct_absorption_at_10_per_μm_eV": 3.41, "direct_absorption_at_589_nm_per_μm": 0, "efficiency_of_an_ideal_solar_cell_0.5_μm_thick_by_direct_absorption_percent": 1.9}, "structure": {"origin_choice": 2, "cell": {"a": 7.129, "c": 6.227}, "sites": [["Tb", "4a", 0, 0.75, 0.125], ["Mn", "4b", 0, 0.25, 0.375], ["O", "16h", 0, 0.0694, 0.1999]], "relaxed_in": "r²SCAN+U (U = 1.7 eV on Mn)", "starting_structure": "a calculated one, made by putting other elements into a structure from the Materials Project or the Crystallography Open Database and relaxing it with the learned potential PET-OMat"}, "ground_state": {"method": "r²SCAN+U", "program": "our DFT code", "energy_above_hull_meV_per_atom": 118, "magnetic_order_without_4f_moments": "antiferromagnetic"}, "notes_on_the_results": {"notes": ["Every transition is moved up by 1.41 eV, which makes the least direct gap 3.27 eV, as in HSE06. The band gap in HSE06 is 3.13 eV, and without phonons nothing is absorbed between the two.", "The transition across r²SCAN+U's least direct gap, at a point near k = (0, 0, 0.76), is forbidden or nearly so: its Kane energy 2|p|²/m is under 0.01 eV. No transition at that point up to 3.0 eV higher has a mean Kane energy of 1 eV.", "The polarisations' onsets lie close together: their spread, from where one reaches 1 per μm to where all do, is 0.05 eV.", "Up to 10 eV, the mean ε₂, smoothed by 0.1 eV, has 5 peaks, of which the lowest in energy and the most prominent are 1.3 at 3.9 eV, 6.2 at 6.7 eV, 5.9 at 7.2 eV and 4.3 at 8.4 eV.", "Sunlight (AM1.5G) offers 1.2 mA/cm² above the band gap of 3.13 eV, of which a film 500 nm thick on a mirror, with no reflection at its front, absorbs 0.8 by direct transitions. With only the radiative loss of a perfect absorber with that gap, a film's efficiency would be 1.9%.", "The remaining notes are on the crystal's structure and ground state.", "In rougher runs, whose k-points may differ, another magnetic order lies only 1.3 meV per Mn above the one that is given, and has a gap in r²SCAN+U that is about 0.3 eV narrower."]}, "run_times": {"this_property": ["Our DFT code, HSE06 single point with band energies (12 atoms, 45 k-points, bands at 7 k-points, spin-polarised): 1.9 min on 16 vCPUs (AMD EPYC).", "Our DFT code, r²SCAN+U single point with independent-particle optics (12 atoms, 256 k-points, 106 bands, k·p interpolation between the k-points, spin-polarised): 2.9 min on 4 vCPUs (Intel Xeon).", "Our DFT code, r²SCAN+U single point with independent-particle optics (12 atoms, 256 k-points, 1 k-point for the optics, 38 empty bands, spin-polarised): 1.9 min on 4 vCPUs (Intel Xeon).", "Together these used 50 vCPU-minutes."]}}